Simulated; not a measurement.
{"formula": "RbH", "space_group": "Fm-3m", "property": "relaxed structure and ground state", "method": {"name": "rev-vdW-DF2", "program": "VASP 6.6.1", "in_general": "The crystal is relaxed with density functional theory in VASP, a plane-wave PAW code, using rev-vdW-DF2, a nonlocal van der Waals functional, with spin. DFT starts from a learned potential's guess (PET-MAD or PET-OMat) where that lies near the starting structure, and from the starting structure too where the guess goes far. A few collinear magnetic orders are tried wherever a moment survives, and the relaxation keeps the starting symmetry unless such an order lowers it. All this is at 0 K, for perfectly ordered crystals, without zero-point energy, spin–orbit coupling or a Hubbard U. VASP gives the energies, forces and stresses, and our own optimiser moves the atoms and the cell, with the stress corrected for the finite cutoff."}, "values": {"volume_Å3_per_atom": 26.49, "density_g_per_cm3": 2.71, "formation_energy_eV_per_atom": -0.241, "band_gap_eV": 2.83, "least_direct_gap_eV": 2.83, "magnetic_order": "none"}, "structure": {"cell": {"a": 5.962}, "sites": [["Rb", "4a", 0, 0, 0], ["H", "4b", 0.5, 0.5, 0.5]], "relaxed_in": "rev-vdW-DF2", "starting_structure": "a measured one, of the deuterated compound, from the Crystallography Open Database", "before_relaxation": {"space_group": "Fm-3m", "cell": {"a": 6.026}, "sites": [["Rb", "4a", 0, 0, 0], ["H", "4b", 0.5, 0.5, 0.5]]}}, "measured": ["Measured at 298 K: a = 6.026 Å (Fahlquist et al., Journal of the American Chemical Society, 2011; COD 4106785). That crystal had deuterium in place of hydrogen. The relaxed volume is 3.1% smaller."], "notes_on_the_results": {"notes": ["Relaxed RbH: space group Fm-3m, 2 atoms in the primitive cell, 26.49 Å³ per atom, 2.71 g/cm³", "Neighbours: Rb has 6 H at 2.98 Å [RbH₆ octahedron]. H has 6 Rb at 2.98 Å.", "Formation energy: −0.241 eV per atom, from bcc Rb (space group Im-3m) and H₂ molecules.", "Magnetism: no moments survive from a start with parallel spins.", "Band gap (rev-vdW-DF2): 2.83 eV, direct, at L."]}, "run_times": {"this_calculation": ["VASP, rev-vdW-DF2 single point (2 atoms, 5×5×5 k-mesh, spin-polarised, light settings): 17 s on 16 vCPUs (AMD EPYC).", "The learned potential PET-OMat, finite-difference Hessian to precondition DFT's relaxation, 2 runs (2 atoms): 7 to 8 s each on 4 vCPUs (Intel Xeon).", "VASP, rev-vdW-DF2 relaxation, 2 runs (2 atoms, 3 steps): 29 s (5×5×5 k-mesh) and 35 s (7×7×7 k-mesh) on 16 vCPUs (AMD EPYC).", "VASP, rev-vdW-DF2 single point with band energies (2 atoms, 6×6×6 k-mesh, bands at 50 k-points): 19 s on 16 vCPUs (AMD EPYC).", "Together these used 28 vCPU-minutes."]}}